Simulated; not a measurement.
{"formula": "Na3CeZr2S6", "space_group": "C2/m", "property": "magnetic ground state among collinear orders", "method": {"name": "r²SCAN", "program": "dft", "known_error": "On compounds of Ce, Yb and the actinides in our tests, it told rightly whether a magnet has a net moment or is an antiferromagnet in 29 of 41, and gave moments to 30 of 43 that have no magnetic order. Its competing phases and elements may have used any of our builds. Put on one zero, their energies agreed within 0.13 meV per atom in nine of ten, but about one magnetic run in fifty ended in another state."}, "notes": ["The moments are spins alone, and a site's is that within a sphere whose radius is about 0.4 of its atom's shortest bond.", "r²SCAN leaves the 4f electron of trivalent Ce at the Fermi level, which can make an insulator a metal. A partly filled 4f shell has several states in r²SCAN, and a calculation can end in one that is up to 0.1 eV per atom above the lowest.", "r²SCAN can give a metal moments that are too large, or that the real one lacks, and can choose the wrong order.", "The moment on Ce is the spin alone, without the orbital moment, which opposes the spin and is usually larger."], "caution": "Some of these results are doubtful; see the notes after them.", "values": {"magnetic_order": "antiferromagnetic", "kind_of_order_is_decided_in_this_method": true, "net_moment_μB_per_formula_unit": 0.0, "site_moments_μB": {"Ce": [1.02, -1.02], "Zr": [0.4, -0.4]}, "list_of_orders": [{"order": "the ground state's order (spins opposed in all of the Zr–Zr pairs at 7.07 Å, none of the Ce–Ce pairs at 6.65 Å and all at 7.07 Å)", "energy_meV_per_magnetic_atom": -1.9}, {"order": "parallel spins (0.3 μB on Zr)", "energy_meV_per_magnetic_atom": 0}, {"order": "spins opposed in none of the Ce–Ce pairs at 6.65 Å and all at 7.07 Å (0.4 μB on only half of the Zr)", "energy_meV_per_magnetic_atom": 12.6}]}, "structure": {"cell": {"a": 6.724, "b": 11.48, "c": 7.049, "beta": 108.25}, "sites": [["Na", "2a", 0, 0, 0], ["Na", "4g", 0, 0.335, 0], ["Ce", "2d", 0, 0.5, 0.5], ["Zr", "4h", 0, 0.1603, 0.5], ["S", "4i", 0.2276, 0, 0.7334], ["S", "8j", 0.2462, 0.177, 0.2748]], "relaxed_in": "r²SCAN", "starting_structure": "a calculated one from the Alexandria database"}, "ground_state": {"method": "r²SCAN", "program": "dft", "energy_above_hull_meV_per_atom": 51}, "notes_on_the_results": {"notes": ["By their coarse meshes of k-points, the list's energies can be several meV off.", "Spins are parallel out to 6.72 Å, and opposed in all of the Ce–Ce pairs at 7.05 Å and in all at 8.08 Å. The spins form alternating (001) layers, 6.7 Å apart.", "This is the lowest state found from 17 collinear starts. The list's distances and energies, per Ce, are from rougher runs with fewer k-points, on the structure relaxed from parallel spins. With the two compared states relaxed and with the full k-points, this state lies 10.7 meV per Ce below parallel spins. The list leaves out further states, from +15.5 up."]}}